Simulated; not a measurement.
{"formula": "BaAl(BO3)F2", "space_group": "P-62c", "property": "point defect", "of": {"defect": "Eu on Ba's site"}, "method": {"name": "HSE06 supercell at one k-point, with the atoms held where r²SCAN left them after a search in PBEsol, and corrected for its size", "program": "VASP 6.6.1, with our DFT code for the band gap and the permittivities, and pydefect 0.10.1 for the correction", "known_error": "Levels of a 4f shell weren't checked against measurement, but in r²SCAN Eu's lay 1.1 and 2.9 eV nearer the valence band, in two crystals, than an empirical model of spectra puts them."}, "notes": ["Charges from +3 to −1 were calculated, in a supercell of 64 atoms whose images lie 9.8 Å apart. There, at one mean-value k-point, away from Γ, VASP relaxed 17 defect structures with PBEsol, and then, with r²SCAN, the best at each charge that the defect held. A relaxation stops, often at its first step in the second functional, once it is predicted to gain under 4 meV more in the first or 8 meV in the second, and that gain is counted. One that runs out of steps may have up to 50 meV left. The size correction (after Kumagai and Oba) uses a static permittivity of 8.7 to 9.3 by axis.", "Where Eu has a partly filled d or f shell, its levels are less sure, since its structures and spins come from semilocal functionals, and a hybrid too can misplace such a shell. Spin–orbit coupling is left out, though it is strong in the f shell of Eu.", "Each charge's spin was set by Hund's rule. Only the nearest neighbours are listed, so longer bonds may be left out.", "The remaining notes are on the crystal's structure and ground state.", "The gap in r²SCAN is typically 20 to 30% too narrow, by our tests."], "caution": "Some of these results are doubtful; see the notes after them.", "values": {"host_band_gap_eV": 8.3, "stable_charges": [1, 0], "transition_levels": [{"charges": "+1/0", "above_valence_band_eV": 2.62, "below_conduction_band_eV": 5.68}]}, "structure": {"cell": {"a": 4.887, "c": 9.372}, "sites": [["Ba", "2a", 0, 0, 0], ["Al", "2c", "1/3", "2/3", 0.25], ["B", "2d", "2/3", "1/3", 0.25], ["O", "6h", 0.3829, 0.0555, 0.25], ["F", "4f", "1/3", "2/3", 0.0538]], "relaxed_in": "r²SCAN", "starting_structure": "a calculated one from the Materials Project"}, "ground_state": {"method": "r²SCAN", "program": "our DFT code", "energy_above_hull_meV_per_atom": 0, "magnetic_order": "none"}, "notes_on_the_results": {"notes": ["VASP then ran HSE06 on two of the defect's structures and on the perfect cell, with the atoms held. Those are the states that were stable in r²SCAN or might become so, with any other spin that lay lowest in PBEsol but that neither of the two could hold, and the hybrid hasn't tested any other charge. The valence-band top is the perfect cell's highest level, moved by r²SCAN's step from its k-point to the true top, and the gap of 8.3 eV is HSE06's by our DFT code.", "As the Fermi level rises through the gap, the defect's charge goes from +1 to 0. (+1/0) lies 2.62 eV above the valence-band top and 5.68 eV below the conduction-band bottom. No negative state was found to be stable in the gap.", "Counting from the valence-band top, the study from r²SCAN's energies, in the same gap, has (+1/0) at 2.82 eV.", "At a charge of +1, with six unpaired electrons and 99% of the atoms' spin on one Eu, it has 6 F at 2.55 to 2.66 Å and 6 O at 2.77 to 2.85 Å, where Ba had 6 F at 2.87 Å and 6 O at 2.93 Å. At a charge of 0, with seven unpaired electrons and 100% of the atoms' spin on one Eu, it has 6 F at 2.80 Å and 6 O at 2.87 Å, where Ba had 6 F at 2.87 Å and 6 O at 2.93 Å.", "HSE06 often makes so wide a gap too narrow, by a few tenths of an eV or, in the widest, by over 2 eV, so levels may lie further from one edge or both than is given, and one just inside the true gap may be missed."]}, "run_times": {"this_property": ["Our DFT code, r²SCAN single point (16 atoms, 75 k-points): 14 s on 4 vCPUs (Intel Xeon).", "Our DFT code, HSE06 single point with band energies (16 atoms, 32 k-points, bands at 2 k-points): 30 s on 16 vCPUs (Intel Xeon).", "Our DFT code, r²SCAN single point with band energies (16 atoms, 108 k-points, bands at 4 k-points): 19 s on 4 vCPUs (Intel Xeon).", "Our DFT code, r²SCAN DFPT Γ-point phonons, permittivity and Born charges with their ground state (16 atoms, 75 k-points, further k-points of its own for the field's response): 27 s on 16 vCPUs (AMD EPYC).", "pydefect, finite-size charge corrections, 19 runs: 1 to 4 s each on 4 vCPUs, summing to 40 s.", "Its runs, timed or not, include those on the perfect crystal, and the semilocal search for the defect's structures."]}}